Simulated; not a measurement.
{"formula": "CsZn2(BO3)Cl2", "space_group": "R32", "property": "piezoelectric response", "method": {"name": "r²SCAN, from the Berry phases and stresses of strained cells, the Born charges and the vibrations at Γ, at 0 K", "program": "dft", "known_error": "In our tests of r²SCAN on three crystals like wurtzite, d₃₃ was 2 to 20% from the measured one, and a soft crystal's coefficients, or those whose electrons' and atoms' parts largely cancel, can be much further off."}, "notes": ["The coefficients are the independent ones of one domain, in Voigt's notation, with x along a and y in the plane of a and b. e is for a held strain, and d for a free crystal. Both change sign in the inverted crystal.", "The remaining notes are on the crystal's structure and ground state.", "The gap in r²SCAN is typically 20 to 30% too narrow, by our tests."], "values": {"largest_longitudinal_e_C_per_m2": 0.12, "largest_longitudinal_d_pC_per_N": 2.6, "largest_shear_d_pC_per_N": 5.9, "size_of_hydrostatic_d_pC_per_N": 0.0, "largest_longitudinal_g_mV_m_per_N": 62.8, "largest_thickness_coupling_k2_percent": 0.4, "largest_shear_thickness_coupling_k2_percent": 1.3, "largest_clamped_film_e31f_C_per_m2": 0.17, "largest_harvesting_figure_GPa": 0.68, "e_C_per_m2": {"e11": 0.12, "e14": -0.01}, "d_pC_per_N": {"d11": 2.6, "d14": -4.3}, "elastic_constants_GPa": {"C11": 90.2, "C12": 38.5, "C13": 22.8, "C33": 32.8, "C44": 6.9, "C14": 4.2}}, "structure": {"cell": {"a": 4.992, "c": 28.923}, "sites": [["Cs", "3a", 0, 0, 0], ["Zn", "6c", 0, 0, 0.1905], ["B", "3b", 0, 0, 0.5], ["O", "9e", 0.2755, 0, 0.5], ["Cl", "6c", 0, 0, 0.2687]], "relaxed_in": "r²SCAN", "starting_structure": "a calculated one from the Open Quantum Materials Database"}, "ground_state": {"method": "r²SCAN", "program": "dft", "energy_above_hull_meV_per_atom": 11, "magnetic_order": "none"}, "notes_on_the_results": {"notes": ["The longitudinal e is largest in size along a, at +0.12 C/m². Of that, −0.17 comes from the electrons with the atoms held, and +0.29 from the atoms' shifts, to which the vibration at 388 cm⁻¹ (63% O, 25% Zn and 12% B, by kinetic energy) gives +0.21.", "A plate's most nearly longitudinal thickness vibration has a coupling k² of up to 0.4%, with the plate's normal along a. Along it, the static permittivity with the cell held is 4.6, and the stiffness against stretching is 90 GPa. A shear thickness vibration's k² is up to 1.3%, with the normal along (x, y, z) = (0.00, −0.98, 0.17). Its motion is along (x, y, z) = (1.00, 0.00, 0.00), with an e of 0.11 C/m² in size and a stiffness at zero field of 23.8 GPa. The static permittivity along that normal is 4.6.", "In a film that its substrate holds in the plane, the transverse coefficient e₃₁,f, which is the charge on its faces for a stretch in the plane, is up to 0.17 C/m² in size, with the film's normal along a. With that normal, e₃₁,f is −0.17 C/m² for a stretch along (x, y, z) = (0.00, 1.00, 0.10), against −0.03 for one across that. Of the −0.17, +0.25 comes from the electrons with the atoms held, and −0.42 from the atoms' shifts, to which the vibration at 388 cm⁻¹ (63% O, 25% Zn and 12% B, by kinetic energy) gives −0.31. The harvesting figure e₃₁,f²/ε is up to 0.68 GPa, with the normal along a, where the film's relative permittivity is 4.6.", "In size, the largest longitudinal d is 2.6 pC/N, along a. The largest voltage coefficient g of a plate with electrodes on its faces, which is d over the free crystal's permittivity, both along its normal, is 62.8 mV m/N, along a. The largest shear coefficient of any cut is 5.9 pC/N in size, with the field along (x, y, z) = (0.00, −0.94, 0.34), and the shear in a plane that contains the field. The crystal isn't polar, so an equal pressure on all sides gives no polarisation."]}, "run_times": {"this_property": ["r²SCAN DFPT Γ-point phonons, permittivity and Born charges with their ground state (9 atoms, 49 k-points, further k-points of its own for the field's response): 28 s on 16 vCPUs (Intel Xeon).", "r²SCAN single point with Berry-phase polarisation, 5 runs (9 atoms, 5×5×5 k-mesh): 11 to 40 s each on 4 vCPUs (Intel Xeon), summing to 1.7 min.", "Together these used 14 vCPU-minutes."]}}